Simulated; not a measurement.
{"formula": "CaCo0.5Mg0.5Si2O6", "space_group": "C2/c", "property": "random alloy", "of": {"alloy": "CaCo1-xMgxSi2O6", "x": 0.5}, "method": {"name": "r²SCAN+U (U = 2.3 eV on Co) on a special quasirandom cell of 120 atoms, at 0 K and without the entropy of mixing; the gap is HSE06's without spin–orbit coupling, from that cell's highest filled level to its lowest empty one", "program": "The DFT code, and icet 4.0 for the arrangement", "known_error": "In our tests on 44 magnetic insulators of 3d metals, HSE06 missed the measured gap, mostly an edge of absorption, by 0.7 eV on average, and was usually too wide."}, "notes": ["The gap is that of one small arrangement, whose outermost levels may lie on a few atoms, so it can differ in a larger cell.", "In our tests two codes' mixing energies differed by up to 1.3 meV per atom, which here would be 0.05 eV in the interaction parameter.", "r²SCAN+U can choose the wrong magnetic order for an end member, or give one to a crystal that really has none.", "The cell has only 12 shared sites, so it is a rough stand-in for a random alloy.", "The distances are means over each shared site's 6 nearest atoms."], "values": {"band_gap_eV": 4.83, "mixing_energy_meV_per_atom": -0.2, "interaction_parameter_eV_per_shared_site": -0.007, "formation_energy_eV_per_atom": -3.084, "net_spin_moment_μB_per_atom": 0.0, "mean_sizes_of_spin_moments_in_atomic_spheres_μB": {"Co": 2.63}, "density_g_per_cm3": 3.51, "volume_Å3_per_atom": 11.06, "volume_above_vegards_law_percent": 0.0, "mean_nearest_neighbour_distances_Å": {"Co–O": 2.11, "Mg–O": 2.08}}, "structure": {"cell": {"a": 9.787, "b": 8.925, "c": 5.262, "beta": 105.81}, "sites": [["Ca", "4e", 0, 0.2004, 0.25], [{"Co": 0.5, "Mg": 0.5}, "4e", 0, 0.5921, 0.25], ["Si", "8f", 0.2133, 0.0931, 0.7681], ["O", "8f", 0.1165, 0.4114, 0.1449], ["O", "8f", 0.1385, 0.2499, 0.6781], ["O", "8f", 0.1495, 0.0179, 0.0028]], "relaxed_in": "r²SCAN+U", "starting_structure": "one between the relaxed CaCoSi2O6 and CaMgSi2O6, both begun in the structure of CaCoSi2O6, which is a measured one from the Crystallography Open Database"}, "ground_state": {"method": "r²SCAN+U", "program": "dft", "energy_above_hull_meV_per_atom": 0}, "notes_on_the_results": {"notes": ["The cell's spins were started in the antiferromagnetic order that was found for CaCoSi2O6, with its ions' orbitals filled as in the end members. No other start was tried, so a lower state may exist, and a real alloy's spins may be disordered. The mixing energy is taken from each end member's own lowest state, which for CaMgSi2O6 has no moments.", "The search for the arrangement kept half of the Mg atoms on the sites of each direction of spin, as a random alloy has them on average. The cell is partly ordered, since its pairs' correlations miss a random alloy's by up to 1.00, so its mixing energy may differ from a random alloy's.", "The structure is the supercell's average, in CaCoSi2O6's symmetry, and the atoms lie up to 0.03 Å from its sites. A learned potential took the relaxation's first steps, and DFT finished it.", "The formation energy is relative to fcc Ca, Co's fitted energy, hcp Mg, diamond Si and O₂'s fitted energy."]}, "run_times": {"this_property": ["r²SCAN+U single point, 9 runs (20 atoms): from 10 s to 34 s (both of those: 45 k-points, spin-polarised, light settings) on 4 vCPUs (AMD EPYC), summing to 3.1 min.", "r²SCAN+U single point, 14 runs (spin-polarised): from 6 s (20 atoms, 64 k-points, light settings) to 20 min (120 atoms, 36 k-points) on 16 vCPUs, summing to 23 min.", "r²SCAN+U search for the lowest filling of the orbitals, 2 runs (spin-polarised, light settings): 20 s (40 atoms, 6 k-points) and 79 s (20 atoms, 12 k-points) on 4 vCPUs (AMD EPYC).", "r²SCAN+U relaxation, 2 runs (spin-polarised): 19 s (20 atoms, 45 k-points, 6 steps) and 11 min (120 atoms, 12 k-points, 5 steps) on 16 vCPUs.", "r²SCAN+U single point with band energies, 4 runs (spin-polarised): from 35 s (40 atoms, 84 k-points, bands at 21 k-points) to 36 min (120 atoms, 36 k-points, bands at 50 k-points) on 16 vCPUs, summing to 50 min.", "The learned potential PET-MAD, first guess at the structure, which DFT may not use (20 atoms): 13 s on 4 vCPUs (Intel Xeon).", "r²SCAN single point (20 atoms, 45 k-points, spin-polarised): 16 s on 4 vCPUs (Intel Xeon).", "r²SCAN single point (20 atoms, 168 k-points): 8 s on 16 vCPUs (AMD EPYC).", "r²SCAN relaxation (20 atoms, 45 k-points, 5 steps): 8 s on 16 vCPUs (AMD EPYC).", "r²SCAN single point with band energies, 2 runs (20 atoms, 168 k-points): 7 s (bands at 6 k-points) and 14 s (bands at 105 k-points) on 16 vCPUs (AMD EPYC).", "The learned potential PET-OMat, relaxations of the shaken end members, with the choice of their supercell (120 atoms): 58 s on 4 vCPUs (AMD EPYC).", "icet and the learned potential PET-OMat, search for a special quasirandom structure, and its relaxation to start DFT from, 2 runs (120 atoms): 39 to 66 s each on 4 vCPUs.", "HSE06 single point with band energies (120 atoms, 4 k-points, bands at 2 k-points, spin-polarised): 8.4 min on 32 vCPUs (Intel Xeon).", "Together these used 27 vCPU-hours.", "Its runs, timed or not, include those on its pure end members."]}}